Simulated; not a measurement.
{"formula": "Ba2AgPtO6", "space_group": "I4/m", "property": "lattice thermal conductivity", "of": {"temperature_K": 300}, "method": {"name": "the phonons' Boltzmann equation with three-phonon, four-phonon and isotope scattering but none by electrons or spins, and wave-like tunnelling between branches, on forces from r²SCAN", "program": "The DFT code, phono3py 4.13 and FourPhonon 1.3, with our own scripts for the force constants", "known_error": "In our test on six metals, against the lattice's part in published calculations that have the electrons' scattering, three came within 15% and three were about 2 to 4 times too high, and four carbides and nitrides that we checked for their high values were 4 to 9 times too high."}, "notes": ["The crystal is taken as perfectly ordered, and any mixing of its elements on one kind of site, as in a solid solution, would usually lower the conductivity, and greatly if their masses differ widely.", "The conductivity is a mean over directions, for the perfect lattice as it is at 0 K, whether or not that survives to this temperature.", "The force constants were fitted to the forces in 32 randomly displaced supercells, without the long-range forces of Born charges, which need a gap.", "The forces are those of the ferromagnetic state that was calculated, at 0 K. Heat that the spins carry is left out, and so is their scattering of phonons. That scattering would lower the lattice's part, above all where the spins are disordered.", "In r²SCAN the crystal has no gap, or one of under 0.1 eV. Heat that electrons carry, which is most of a good metal's, is left out, and so is their scattering of phonons. In our test, InAs, InSb and black phosphorus, whose calculated gaps are under 0.1 eV, came within 13% of their measured conductivities. Cu, TiC and θ-TaN came within 15% of the lattice's part in published calculations that have that scattering, but W was 4 times as high. Al was about 2 to 3.5 times as high as published even without it. TiN, HfN, TaC and NbC, which were checked for their high values, were 4 to 9 times as high as published lattice parts.", "The strongest bonds set the cubic forces' share, which says little of a loosely held atom.", "The carriers' medians are weighted by the heat that each mode carries, and that of the free path needn't be the product of the other two. These medians follow whichever modes still carry the heat, so more scattering can raise them.", "Branches are counted from the lowest at each wavevector.", "The phonons' mesh has 810 wavevectors, and a listed mode's share of the heat is that of all its equivalent wavevectors together. The modes nearest Γ also stand for the longer waves that the mesh misses, so their shares, and those of the lowest frequencies, depend on the mesh.", "Tunnelling between branches is in the conductivity, and is left out of the shares of the heat and of the medians.", "An element's sites are numbered in the order in which the structure lists them.", "The heat capacity and the diffusivity too are the vibrations' alone.", "The supercells' electrons are smeared by 0.2 eV, which weakens any anomaly that comes from the Fermi surface.", "Wavevectors q are in the reciprocal axes of the conventional cell.", "The values leave out spin–orbit coupling.", "The remaining notes are on the crystal's structure and ground state.", "Without a U, r²SCAN can turn an insulating oxide or halide with moments into a metal.", "The magnetic orders were compared without spin–orbit coupling, which is strong on Pt, and can change which is lowest.", "r²SCAN can give a metal moments that are too large, or that the real one lacks, and can choose the wrong order."], "caution": "Some of these results are doubtful; see the notes after them.", "values": {"conductivity_W_per_m_K": 1.7, "conductivity_by_axis_W_per_m_K": {"a": 1.9, "b": 1.9, "c": 1.4}, "isotopically_pure_conductivity_W_per_m_K": 1.7, "conductivity_in_100_nm_grains_W_per_m_K": 1.5, "conductivity_by_axis_within_one_100_nm_grain_W_per_m_K": {"a": 1.6, "b": 1.6, "c": 1.2}, "frequency_below_which_heat_is_carried_in_100_nm_grains_cm-1": {"50%": 52, "90%": 346}, "percent_of_heat_by_the_lowest_three_branches_in_100_nm_grains": 64, "lattice_thermal_diffusivity_mm2_per_s": 0.7, "isochoric_heat_capacity_MJ_per_m3_K": 2.47, "heat_carriers": {"median_free_path_nm": 11, "median_speed_km_per_s": 2.0, "median_lifetime_ps": 5.1, "percent_of_heat_capacity_that_carries_half_the_heat": 0.99}, "frequency_below_which_heat_is_carried_cm-1": {"50%": 43, "90%": 231}, "percent_of_heat_by_frequency_cm-1": {"0 to 50": 57, "50 to 100": 20, "100 to 150": 10, "150 to 200": 2, "200 to 250": 1, "250 to 300": 0, "300 to 350": 1, "350 to 400": 0, "400 to 450": 2, "450 to 500": 2, "over 500": 4}, "percent_of_heat_by_branch": {"1": 15, "2": 26, "3": 29, "4": 3, "5": 2, "6": 2, "7 to 30": 23}, "modes_that_carry_the_most_heat": [{"branch": 3, "at": "q = (1/9, 0, 0)", "equivalent_wavevectors": 4, "frequency_cm-1": 29, "speed_km_per_s": 4.3, "lifetime_ps": 19, "percent_of_heat": 6.1}, {"branch": 3, "at": "q = (1/9, 0, 1/5)", "equivalent_wavevectors": 8, "frequency_cm-1": 41, "speed_km_per_s": 3.8, "lifetime_ps": 10, "percent_of_heat": 4.7}, {"branch": 3, "at": "q = (0, 0, 1/5)", "equivalent_wavevectors": 2, "frequency_cm-1": 30, "speed_km_per_s": 3.9, "lifetime_ps": 27, "percent_of_heat": 4.3}, {"branch": 2, "at": "q = (1/9, 0, 0)", "equivalent_wavevectors": 4, "frequency_cm-1": 14, "speed_km_per_s": 2.2, "lifetime_ps": 44, "percent_of_heat": 3.7}, {"branch": 3, "at": "q = (1/9, 1/9, 0)", "equivalent_wavevectors": 4, "frequency_cm-1": 39, "speed_km_per_s": 4.1, "lifetime_ps": 13, "percent_of_heat": 3.2}, {"branch": 2, "at": "q = (1/9, 0, 1/5)", "equivalent_wavevectors": 8, "frequency_cm-1": 20, "speed_km_per_s": 2.0, "lifetime_ps": 20, "percent_of_heat": 2.6}, {"branch": 3, "at": "q = (1/9, 1/9, 1/5)", "equivalent_wavevectors": 8, "frequency_cm-1": 48, "speed_km_per_s": 3.5, "lifetime_ps": 6.5, "percent_of_heat": 2.3}, {"branch": 1, "at": "q = (1/9, 0, 0)", "equivalent_wavevectors": 4, "frequency_cm-1": 12, "speed_km_per_s": 1.8, "lifetime_ps": 32, "percent_of_heat": 1.8}], "heat_capacity_weighted_anharmonic_linewidth_percent_of_frequency": 7.4, "cubic_forces_at_classical_thermal_displacements_percent_of_harmonic": 23, "four_phonon_percent_of_heat_carrying_phonons_scattering": 11, "tunnelling_percent_of_conductivity": 18}, "structure": {"cell": {"a": 5.716, "c": 8.877}, "sites": [["Ag", "2a", 0, 0, 0], ["Ba", "4d", 0, 0.5, 0.25], ["Pt", "2b", 0, 0, 0.5], ["O", "4e", 0, 0, 0.2804], ["O", "8h", 0.2094, 0.3166, 0]], "relaxed_in": "r²SCAN", "starting_structure": "a calculated one from the Alexandria database"}, "ground_state": {"method": "r²SCAN", "program": "dft", "energy_above_hull_meV_per_atom": 85, "magnetic_order": "ferromagnetic"}, "notes_on_the_results": {"notes": ["The conductivity would be 11% higher without four-phonon scattering, and unchanged in the relaxation-time approximation.", "Our own correction for the longest sound waves, which phono3py's mesh samples poorly, gives 11% of the conductivity.", "The grains' walls are taken to scatter every phonon. The conductivity in grains includes 0.31 W/(m K) of tunnelling, which was calculated again with the walls' scattering added to the modes' widths. The values by axis within one grain include tunnelling.", "Tunnelling isn't calculated again for the mean values without four-phonon scattering and with one isotope of each element, but is held at 0.31 W/(m K).", "By the fitted force constants, the lowest optical mode at Γ is 105 cm⁻¹, moving the atoms mostly perpendicular to c, with 55% of its kinetic energy on Ba, 22% on Ag and 18% on Pt; and the lowest mode of the waves that double the cell, at q = (1/2, 0, 1/2), is 48 cm⁻¹, with 48% of its kinetic energy on Ba, 33% on Pt and 20% on O (14% on O2). A mode can be low because its atoms are heavy, so these shares needn't show which atom is held most loosely.", "At 300 K its phonons are strongly damped. Heat then also shifts their frequencies, which is left out, and can change the value by a third or more.", "A separate calculation of its harmonic spectrum, by frozen waves, found no imaginary mode at its own wavevectors.", "The remaining notes are on the crystal's structure and ground state.", "The crystal's relaxation began in space group P2_1/c with 20 atoms in the primitive cell, and ended within 0.03 Å of the higher symmetry of space group I4/m."]}, "run_times": {"this_property": ["Drawing of randomly displaced supercells: 2 s on 4 vCPUs (AMD EPYC).", "r²SCAN single point, 36 runs (spin-polarised): from 3.2 min (120 atoms, 12 k-points) to 23 min (200 atoms, 18 k-points) on 16 vCPUs, summing to 5.4 h.", "phono3py and FourPhonon, phonon Boltzmann transport with three-phonon scattering and randomly sampled four-phonon processes, after a fit of force constants to given forces (10 atoms, 810 three-phonon q-points): 2.4 min on 16 vCPUs (AMD EPYC).", "Together these used 88 vCPU-hours."]}}